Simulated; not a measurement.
{"series": "Monolayers with Bi on the site of an atom", "what_changes": "the host", "about": "These values are gathered from the members' own records, and the series may have further members that aren't given here. A pair of members is compared in the methods that have both. The methods disagree on it if two put it in opposite orders, each by more than any stated margin, and it's otherwise too close to tell if one is within that margin. Signs are counted likewise. A percentage is null where the mean size is within the margin. Agreement between methods doesn't show that they're right.", "quantities": [{"quantity": "the neutral defect's formation energy, with every element from its own phase, in eV", "methods_and_checks": ["Plane-wave DFT, of single defects or pairs in free-standing monolayers, in cells of 72 to 252 sites at Γ, with no spin–orbit coupling. Each charge's lowest shape and spin was searched for, and charged cells are corrected to a lone defect. HSE06, r²SCAN+rVV10 and rev-vdW-DF2 are relaxed on their own lattices. The screened hybrid, whose exact exchange follows the sheet's screening, is a single point on HSE06's structure. X_Y is X on a site of Y, v a vacancy, ad an adatom and i an interstitial. The levels missed their lab check, by about 15% of the gap against 12 that were measured on substrates, and ordered those no better than chance. HSE06's type of doping was right in 24 of 26 cases. No formation energy was checked against a measurement."], "members": [{"member": "Bi_P in phosphorene", "HSE06": 0.61, "r²SCAN+rVV10": 0.6, "rev-vdW-DF2": 0.55}, {"member": "Bi_Sb in antimonene", "HSE06": 0.06, "r²SCAN+rVV10": 0.06, "rev-vdW-DF2": 0.05}], "agreement": {"margin": 0.1, "all methods": {"on_each_member's_sign": {"agree": 1, "disagree": 0, "too_close_to_tell": 1}, "on_each_pair's_order": {"agree": 1, "disagree": 0}}, "r²SCAN+rVV10 against HSE06": {"on_each_member's_sign": {"agree": 1, "disagree": 0, "too_close_to_tell": 1}, "on_each_pair's_order": {"agree": 1, "disagree": 0}, "mean_difference": -0.005, "mean_absolute_difference_as_percent_of_the_mean_size": 1.5, "mean_absolute_difference_in_changes_between_members_as_percent_of_their_mean_size": 1.8}, "rev-vdW-DF2 against HSE06": {"on_each_member's_sign": {"agree": 1, "disagree": 0, "too_close_to_tell": 1}, "on_each_pair's_order": {"agree": 1, "disagree": 0}, "mean_difference": -0.035, "mean_absolute_difference_as_percent_of_the_mean_size": 10.4, "mean_absolute_difference_in_changes_between_members_as_percent_of_their_mean_size": 9.1}}}]}